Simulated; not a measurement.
{"formula": "Si5H8Cl4", "space_group": "I-4", "property": "refractive index and optical absorption", "method": {"name": "r²SCAN+rVV10 by independent particles, moved to HSE06's gap, without excitons, local fields, phonons or spin–orbit coupling", "program": "dft", "known_error": "In our tests on three crystals of molecules or rare-gas atoms the refractive index was 6 to 9% too high, partly because their relaxed cells are denser than the measured ones."}, "notes": ["The onsets rest on HSE06's gap, which is too narrow in such crystals, and leave out excitons, which lower a real edge and so take back much of that error, or reverse it. In our two tests, that gap lay 0.3 and 0.4 eV above the measured edge of absorption.", "Coordinates of k are in the reciprocal axes of the conventional cell.", "The remaining notes are on the crystal's structure and ground state.", "In a crystal of molecules, the gap in r²SCAN+rVV10 was typically 35 to 45% narrower than by G₀W₀ in our tests."], "values": {"refractive_index_at_long_wavelengths": 1.85, "electronic_permittivity": 3.43, "refractive_index_at_589_nm": 1.9, "refractive_index_at_589_nm_by_polarisation": {"across c": 1.92, "along c": 1.86}, "birefringence_at_long_wavelengths": 0.057, "birefringence_at_589_nm": 0.059, "abbe_number": 27, "onset_of_direct_absorption_at_1_per_μm_eV": 4.71, "onset_above_band_gap_eV": 0.04, "onset_of_direct_absorption_at_10_per_μm_eV": 5.33, "direct_absorption_at_589_nm_per_μm": 0, "efficiency_of_an_ideal_solar_cell_0.5_μm_thick_by_direct_absorption_percent": 0.0}, "structure": {"cell": {"a": 9.075, "c": 6.914}, "sites": [["Si", "2a", 0, 0, 0], ["Si", "8g", 0.0681, 0.1945, 0.2051], ["H", "8g", 0.0094, 0.174, 0.4029], ["H", "8g", 0.0267, 0.3412, 0.1286], ["Cl", "8g", 0.193, 0.7033, 0.7636]], "relaxed_in": "r²SCAN+rVV10", "starting_structure": "a measured one from the Crystallography Open Database"}, "ground_state": {"method": "r²SCAN+rVV10", "program": "dft", "energy_above_hull_meV_per_atom": 32, "magnetic_order": "none"}, "notes_on_the_results": {"notes": ["Every transition is moved up by 0.67 eV, which makes the least direct gap 4.68 eV, as in HSE06. That is also its band gap.", "The transition across r²SCAN+rVV10's least direct gap, at the zone-boundary point k = (0.5, 0.5, 0), is allowed: its Kane energy 2|p|²/m is 1.06 eV, as a mean over polarisations (0.00 across c and 3.2 along c).", "Some polarisation reaches 1 per μm at 4.68 eV, and at 5.08 eV all of them do, a spread of 0.41 eV. By axis, it is first reached at 5.08 eV across c and 4.68 eV along c.", "Up to 12 eV, the mean ε₂, smoothed by 0.1 eV, has peaks of 3.6 at 5.7 eV, 4.9 at 7.6 eV, 5.2 at 8.7 eV and 4.0 at 10.5 eV."]}, "run_times": {"this_property": ["HSE06 single point with band energies (17 atoms, 3×3×3 k-mesh, bands at 4 k-points): 14 s on 16 vCPUs (AMD EPYC).", "r²SCAN+rVV10 single point with independent-particle optics (17 atoms, 4×4×4 k-mesh, 86 bands, k·p interpolation between the k-points): 38 s on 4 vCPUs (AMD EPYC).", "r²SCAN+rVV10 single point with independent-particle optics (17 atoms, 4×4×4 k-mesh, 1 k-point for the optics, 32 empty bands): 23 s on 4 vCPUs (AMD EPYC).", "Together these used 7.8 vCPU-minutes."]}}